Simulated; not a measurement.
{"formula": "CaInGa6", "space_group": "Pmm2", "property": "Bader charges", "method": {"name": "r²SCAN, with Bader's analysis of the density", "program": "our DFT code", "known_error": "In our tests on over 100 crystals, our DFT code's and VASP's mean charges of an element differed by 0.01 e in the median, and by about 0.3 e at most, in perchlorates, where our DFT code's match a calculation with all the electrons."}, "notes": ["Sites are numbered by element in the order of the structure's list, and are given only where an element's atoms differ by 0.05 e or more.", "A Bader charge is not an oxidation state: in a salt it's usually smaller, and in an alloy it also counts how the atoms share the space.", "Our own script averages the atoms' charges, and gives any maximum of the density on a bond between two like atoms of a non-metal or metalloid to those atoms.", "Electrons between the atoms, as in an electride, count as an atom's unless the density has a maximum there."], "values": {"mean_charges_e": {"Ca": 1.37, "In": 0.09, "Ga": -0.24}, "charges_of_unlike_sites_e": {"Ga1": -0.32, "Ga2": -0.38, "Ga3": -0.11, "Ga4": -0.27}, "mean_basin_volumes_Å3": {"Ca": 14.9, "In": 26.9, "Ga": 20.5}}, "structure": {"cell": {"a": 4.028, "b": 5.909, "c": 6.924}, "sites": [["Ca", "1a", 0, 0, 0], ["In", "1d", 0.5, 0.5, 0.1059], ["Ga", "1b", 0, 0.5, 0.7808], ["Ga", "1c", 0.5, 0, 0.3424], ["Ga", "2g", 0, 0.2822, 0.4182], ["Ga", "2h", 0.5, 0.2221, 0.6936]], "relaxed_in": "r²SCAN", "starting_structure": "a calculated one from the Alexandria database"}, "ground_state": {"method": "r²SCAN", "program": "our DFT code", "energy_above_hull_meV_per_atom": 90, "magnetic_order": "none"}, "run_times": {"this_property": ["Our DFT code, r²SCAN single point with Bader charges (8 atoms, 540 k-points): 37 s on 4 vCPUs (AMD EPYC)."]}}